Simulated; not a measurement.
{"what": "The passage of one Mg atom through graphene with a 21.8° tilt boundary of pentagons and heptagons.", "series": ["Metals through graphene with a 21.8° tilt boundary of pentagons and heptagons (the metal changes)", "Mg through openings in graphene (the opening changes)"], "method": "Plane-wave PAW DFT in our DFT code, with a smooth cutoff about 390 eV, Gaussian smearing of 0.05 eV, a dipole correction and a search for lower electronic states at each minimum and top. Structures, and every value that names no other method, are from r²SCAN+rVV10 on a shifted 2×2 k-mesh, at its own lattice constant. The values of HSE06+rVV10, rev-vdW-DF2, RPBE are single points at those structures, and not their own minima or saddles. HSE06's rVV10 has our DFT code's own fitted damping. RPBE has no dispersion. Each value under energies includes the change that r²SCAN+rVV10 gave on a shifted 4×4 k-mesh. The periodic cell is neutral, with one guest, and the sheet free-standing, with no substrate, metal film or field. Energies are static, with no zero-point or thermal terms, and with collinear spin and no spin–orbit coupling.", "search": "The learned potential PET-MAD-S 1.6 proposed the structures: it dropped the atom on up to ten spots of each face (or of one, where they're alike) and put it at 16 random places in the sheet, all within 2.3 Å of the defect's middle, and relaxed 14 ways through, of which 1 had its minima relaxed in DFT. The minima and tops given here were then relaxed in r²SCAN+rVV10, with every atom free and the cell fixed, the tops by a climbing elastic band. The atom was also dropped into the widest channel in r²SCAN+rVV10 itself. The path is the lowest over all those hops, which may be joined through copies by symmetry. Hops that looked far lower than the highest weren't climbed. No path was tried on which the atom stays behind in place of one of the sheet's, so a lower route may exist. The landings and the path were chosen on the coarser k-mesh. In choosing the deepest minimum, two more within 0.15 eV of the lowest were also compared on the finer one.", "lab_check": "The barriers are unchecked, as we found no measured one for a metal's passage through a known opening. Against related measurements, mostly on supported sheets or bulk crystals, r²SCAN+rVV10 missed two of our marks. Taking a top under the free atom's energy plus 0.3 eV as passable, it gave 4 of 5 reported outcomes (3 of them inferred with DFT's help), but not the only one that was blocked, Au at bilayer silica. For K on graphene it gave a binding 46% (0.46 eV) stronger, and a height just over 7% lower, than those on graphite, against marks of 25% and 7%. It met our marks on 6 bond lengths in graphene's holes (1.2% off on average; 4 are EXAFS fits of N-doped carbon powders) and on adatoms' sites and magnetism (5 of 6 right, but not Co's site).", "known_errors": "The search can miss a lower path or minimum. A second one, with other random starts and twice the effort, moved 5 of 58 random cases' barriers by over 0.1 eV: one down by 0.4 eV (53%), and four up by 8 to 14%. Another learned potential led DFT to a barrier over 0.1 eV lower in 2 of 27 (by 4 to 5%), and to such a deeper minimum in 1 of 28 (by 7% of its binding). Cells about twice as large moved 10 barriers by 0.05 eV on average (1.5% of their mean, but 45% of the smallest), and their binding energies by up to 7%, though the cases that depend most on the k-mesh weren't among them. In 4 cases VASP, on the same structures, differed by up to 0.02 eV in the barrier (at most 8%) and up to 0.13 eV in the binding energy (29% of that one).", "definitions": "A minimum counts if the guest has pulled none of the sheet's atoms from its place and lies within 3.1 Å of the defect's axis, or else only where no other was found. A landing is the lowest such one that an atom dropped from that side relaxed into, which can lie within the sheet, or at which the proposed paths stopped at over 0.5 Å from the middle on that side, if the way from there has the same top. A barrier is the path's top over that landing, so it leaves out the energy to get away again afterwards. The binding energy is the free atom's and the empty sheet's, less that of the deepest minimum that counts, which needn't lie on the path. A height is over the sheet's middle plane, as that lies about the atom. The solid metal is hcp Mg.", "empty_sheet": {"cell": "C96", "unstrained_lattice_constant_A": 2.455, "faces_are_alike": true, "widest_straight_channel_radius_to_the_nuclei_A": 1.54, "buckling_A": 0.11, "cell_moment_muB": {"r²SCAN+rVV10": 0.0, "HSE06+rVV10": 0.0, "rev-vdW-DF2": 0.0, "RPBE": 0.0}, "work_function_of_the_upper_face_eV": 4.41, "about": "The cell holds two opposed boundaries, 9.7 Å apart, and its sides were relaxed before the guest came."}, "free_atom_moment_muB": {"r²SCAN+rVV10": 0.0, "HSE06+rVV10": 0.0, "rev-vdW-DF2": 0.0, "RPBE": 0.0}, "outcome": "In r²SCAN+rVV10 the cell's moment is 2 μB at the upper landing and 0 at the top, so the barrier assumes that the spin changes freely on the way.", "energies": {"barrier_from_above_eV": {"r²SCAN+rVV10": 6.26, "HSE06+rVV10": 6.59, "rev-vdW-DF2": 6.07, "RPBE": 5.85}, "binding_energy_eV": {"r²SCAN+rVV10": 0.16, "HSE06+rVV10": 0.02, "rev-vdW-DF2": -0.21, "RPBE": -0.57}, "top_over_the_free_atom_eV": {"r²SCAN+rVV10": 6.1, "HSE06+rVV10": 6.56, "rev-vdW-DF2": 6.28, "RPBE": 6.42}, "deepest_minimum_over_the_solid_metal_eV": {"r²SCAN+rVV10": 1.65}, "top_over_the_solid_metal_eV": {"r²SCAN+rVV10": 7.91}, "deepest_minimum_over_an_adatom_on_the_perfect_sheet_eV": {"r²SCAN+rVV10": -0.02, "HSE06+rVV10": 0.15, "rev-vdW-DF2": 0.36, "RPBE": 0.52}, "top_over_an_adatom_on_the_perfect_sheet_eV": {"r²SCAN+rVV10": 6.24, "HSE06+rVV10": 6.73, "rev-vdW-DF2": 6.43, "RPBE": 6.36}}, "agreement": {"barrier_from_above": "The 4 functionals span 0.74 eV (12% of r²SCAN+rVV10's value), and agree on the sign.", "binding_energy": "The 4 functionals span 0.73 eV (456% of r²SCAN+rVV10's value), and differ in sign.", "top_over_the_free_atom": "The 4 functionals span 0.46 eV (8% of r²SCAN+rVV10's value), and agree on the sign."}, "rates": {"about": "log₁₀ of the passages a second of an atom at the upper landing, by Arrhenius's law with an assumed, and not calculated, attempt frequency of 10¹³ per second. It leaves out getting away on the far side, and the atom's leaving by easier ways.", "at_100_C": {"r²SCAN+rVV10": -71.5, "HSE06+rVV10": -76.0, "rev-vdW-DF2": -69.0, "RPBE": -66.0, "spread_in_decades": 10.0}, "at_400_C": {"r²SCAN+rVV10": -33.9, "HSE06+rVV10": -36.3, "rev-vdW-DF2": -32.4, "RPBE": -30.8, "spread_in_decades": 5.5}}, "landing_from_above": {"height_A": 1.94, "nearest_neighbours_A": {"C": [2.42, 2.44, 2.54, 2.62, 2.62, 2.64, 2.65]}, "guest_hirshfeld_moment_muB": 0.83, "guest_bader_charge_e": 0.97, "largest_move_of_a_sheet_atom_A": 0.08, "cell_moment_muB": {"r²SCAN+rVV10": 1.72, "HSE06+rVV10": 1.98, "rev-vdW-DF2": 1.07, "RPBE": 1.06}, "about_the_moments": "On the finer k-mesh r²SCAN+rVV10 gives the cell 1.43 μB, so these moments, and the splitting of any levels, come partly from the coarser one.", "work_function_of_the_upper_face_eV": 4.04}, "top_of_the_path": {"height_A": 0.08, "nearest_neighbours_A": {"C": [1.84, 1.87, 2.04, 2.06, 2.09, 2.12, 2.21]}, "guest_hirshfeld_moment_muB": 0.0, "guest_bader_charge_e": 1.66, "sheet_bonds_opened": ["C–C from 1.49 to 3.22 Å"], "largest_move_of_a_sheet_atom_A": 1.52, "cell_moment_muB": {"r²SCAN+rVV10": 0.0, "HSE06+rVV10": 0.0, "rev-vdW-DF2": 0.0, "RPBE": 0.0}, "work_function_of_the_upper_face_eV": 4.57, "energy_of_bending_the_sheet_alone_eV": 7.98}, "path": {"about": "From above to below, in r²SCAN+rVV10, without the finer mesh. Energies count from the landing from above, and the images' include the smearing's entropy.", "steps": [{"minimum_eV": 0.0, "height_A": 1.94, "nearest_neighbours_A": {"C": [2.42, 2.44, 2.54, 2.62, 2.62, 2.64, 2.65]}}, {"hop": "not climbed, as it looked far lower than the highest"}, {"minimum_eV": 0.03, "height_A": 3.5, "nearest_neighbours_A": {"C": [3.7, 3.7, 3.71, 3.71, 3.73]}}, {"hop": "climbed", "top_eV": 6.28, "images_height_A": [3.5, 3.53, 3.13, 1.74, 0.08, -1.62, -3.14, -3.55, -3.5], "images_eV": [0.04, 0.04, 0.19, 2.0, 6.29, 2.07, 0.21, 0.05, 0.04], "images_cell_moment_muB": [0, 0, 0, 0, 0, 0, 0, 0, 0]}, {"minimum_eV": 0.03, "height_A": -3.5, "nearest_neighbours_A": {"C": [3.7, 3.7, 3.71, 3.71, 3.73]}}, {"hop": "not climbed, as it looked far lower than the highest"}, {"minimum_eV": 0.0, "height_A": -1.94, "nearest_neighbours_A": {"C": [2.42, 2.44, 2.54, 2.62, 2.62, 2.64, 2.65]}}], "crosses_this_far_from_the_axis_A": 0.5}, "structures": {"about": "Cartesian positions in Å, from r²SCAN+rVV10, of the guest and of 24 of the sheet's atoms about its way.", "cell": [[13.051, 0.0, 0.0], [0.0, 19.346, 0.0], [0.0, 0.0, 14.0]], "empty": ["C -2.78 1.10 0.05", "C -1.43 0.72 0.05", "C 0.95 1.38 0.04", "C -0.44 1.71 0.04", "C 1.84 2.52 0.03", "C 1.38 3.87 0.01", "C -0.92 3.08 0.02", "C 3.74 -1.10 0.05", "C 3.26 2.38 0.04", "C 3.26 -2.38 0.04", "C -2.31 -3.41 0.02", "C 2.89 0.00 0.06", "C 1.50 0.00 0.05", "C 3.74 1.10 0.05", "C 1.84 -2.52 0.03", "C -0.44 -1.71 0.04", "C 0.95 -1.38 0.04", "C -0.92 -3.08 0.02", "C 0.00 -4.16 0.01", "C 1.38 -3.87 0.01", "C -1.43 -0.72 0.05", "C -3.64 0.00 0.06", "C -2.78 -1.10 0.05", "C -3.27 -2.38 0.04"], "landing_from_above": ["Mg -0.14 -0.01 1.95", "C -2.79 1.10 0.08", "C -1.44 0.72 0.05", "C 0.95 1.40 0.03", "C -0.45 1.73 0.03", "C 1.85 2.53 0.06", "C 1.39 3.87 0.06", "C -0.92 3.09 0.05", "C 3.74 -1.11 0.02", "C 3.26 2.38 0.08", "C 3.26 -2.38 -0.02", "C -2.32 -3.41 -0.05", "C 2.89 0.00 0.05", "C 1.51 0.00 0.02", "C 3.74 1.11 0.08", "C 1.85 -2.53 -0.04", "C -0.45 -1.73 -0.04", "C 0.95 -1.40 -0.02", "C -0.92 -3.09 -0.06", "C 0.00 -4.17 -0.07", "C 1.39 -3.87 -0.07", "C -1.44 -0.73 0.02", "C -3.64 0.00 0.06", "C -2.79 -1.11 0.03", "C -3.27 -2.38 -0.01"], "top_of_the_path": ["Mg 0.44 -0.27 0.26", "C -2.74 1.08 0.19", "C -1.37 0.70 0.15", "C 1.05 1.59 1.09", "C -0.39 1.75 0.63", "C 1.92 2.68 0.83", "C 1.43 3.96 0.56", "C -0.89 3.10 0.52", "C 3.64 -1.12 0.49", "C 3.32 2.44 0.77", "C 3.19 -2.33 -0.06", "C -2.38 -3.45 -0.52", "C 2.91 0.07 0.99", "C 1.65 0.33 1.52", "C 3.79 1.14 0.77", "C 1.81 -2.61 -0.51", "C -0.48 -1.85 -0.74", "C 0.92 -1.63 -0.93", "C -0.99 -3.18 -0.64", "C -0.04 -4.23 -0.59", "C 1.36 -3.95 -0.48", "C -1.43 -0.76 -0.37", "C -3.61 0.00 -0.03", "C -2.79 -1.10 -0.32", "C -3.31 -2.37 -0.43"]}, "run_times": ["relaxation with r²SCAN+rVV10 in our DFT code (2 atoms): 4 s on 8 vCPUs (AMD EPYC).", "starting structures, relaxed by the learned potential PET-MAD-S 1.6 (96 atoms): 95 s on 4 vCPUs (AMD EPYC).", "relaxation with r²SCAN+rVV10 in our DFT code (96 atoms): 37 s on 16 vCPUs (AMD EPYC).", "r²SCAN+rVV10 relaxations in our DFT code, with searches for lower electronic states, 7 runs (96 to 97 atoms): 43 to 569 s each on 16 vCPUs (AMD EPYC).", "a search for resting places and paths, by the learned potential PET-MAD-S 1.6 (97 atoms): 782 s on 8 vCPUs (AMD EPYC).", "r²SCAN+rVV10 climbing elastic band in our DFT code, with a search for lower electronic states at its top (97 atoms): 743 s on 16 vCPUs (AMD EPYC).", "single points in our DFT code, with searches for lower electronic states, by r²SCAN+rVV10, rev-vdW-DF2, RPBE, 6 runs (1 to 97 atoms): 50 to 721 s each on 16 vCPUs (AMD EPYC, AMD EPYC 9755, Intel Xeon 6975P-C).", "HSE06+rVV10 single point in our DFT code, started from r²SCAN+rVV10's, with searches for lower electronic states, 4 runs (1 to 97 atoms): 14 to 45 s each on one H200.", "single points in our DFT code, with searches for lower electronic states, by r²SCAN+rVV10 (96 atoms): 179 s on 16 vCPUs (AMD EPYC).", "r²SCAN+rVV10 relaxation of the solid metal in our DFT code (2 atoms): 16 s on 8 vCPUs (AMD EPYC)."]}